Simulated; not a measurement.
{"layers_of": "Al(CH3)", "formula": "AlCH3", "series": "Only the coverage changes.", "face": "Mo(111)", "about": "Part of a network of reactions for the thermal atomic layer deposition of Mo on itself. The slab was cut from the crystal at rev-vdW-DF2's lattice (a = 3.149 Å), and is 9.7 Å thick, with its lowest 50% of atoms held. In rev-vdW-DF2 its surface energy is 8% above that of the lowest face that was tried, (110). In rev-vdW-DF2's tests of this slab with Cl, CO and an adatom, a finer k-mesh than the energies' moved an energy of adsorption by up to 0.03 eV (1.5%), a wider cell (where the site was the same) by 0.010 eV (0.6%), and more held layers by 0.06 eV (3.7%), where the percentages are of those energies' mean size.", "method": "Plane-wave PAW DFT in our DFT code. rev-vdW-DF2 made the structures and vibrations, from starts that learned potentials proposed, and r²SCAN+rVV10, optB88-vdW and RPBE are single points on those structures. optB88-vdW is close kin to rev-vdW-DF2, so their agreement shows little. RPBE has no dispersion, so it binds large fragments too weakly, to the slab and to each other. A star marks what is adsorbed. Energies are electronic, with no zero-point energy unless they say so. PET-MAD ran with D3 dispersion. The slab is Mo84, with its lowest 42 atoms held, in a cell of 1.20 nm² by 30 Å, with a dipole correction. Its k-mesh is 2×2 shifted for structures and 3×3 shifted for energies, which are extrapolated from a Gaussian smearing of 0.2 eV. Each energy had a search for lower electronic states. rev-vdW-DF2's also tested for a magnet, and the other methods have spin only where it found one. Each layer is the lowest that was found with every copy whole and touching the slab, and with no atom of the slab over about 1.8 Å from its site. It has to repeat with the cell, so an order that doesn't fit is missed. Copies may not come within bonding distance, of about 1.25 single bonds, except by metal, Si or B atoms, or as bare P. Nothing here tests a layer against breaking up, or against a compound of the film.", "known_errors": ["Against 9 binding energies of H, O and small molecules on Ru, Rh and Ir, derived from measurements, the mean absolute error was 0.33 eV (29% of the mean size) in rev-vdW-DF2, 0.49 (43%) in r²SCAN+rVV10, 0.33 (29%) in optB88-vdW and 0.29 (25%) in RPBE. In rev-vdW-DF2, all of them were too strong. RPBE's error is mostly that of NH₃ and two alkanes, which it binds too weakly or not at all. In rev-vdW-DF2, 7 differences between them of over 0.2 eV (0.61 on average) were 25% off, and 100% had the right sign. So rev-vdW-DF2 missed our pass mark (0.2 eV and 25%, with differences under 50% off and 85% right in sign). Trends between faces are barely tested. No measured case had a halogen, a precursor or a large ligand, or was on Mo or a compound.", "Against the 7 densest layers seen in vacuum on Ru and Rh, the mean absolute error was 0.10 of a layer (17% of the mean size) in rev-vdW-DF2, 0.14 (23%) in r²SCAN+rVV10, 0.10 (17%) in optB88-vdW and 0.08 (14%) in RPBE. Ours end where one more molecule binds by under 30 kT, partly at assumed temperatures, and Cl's and Br's were 56% and 31% too dense in rev-vdW-DF2, though slow sticking may limit the measured ones. Against 2 measured falls of binding with coverage on Ru, the mean absolute error was 0.18 eV (41% of the mean size) in rev-vdW-DF2, 0.15 (34%) in r²SCAN+rVV10, 0.18 (40%) in optB88-vdW and 0.07 (16%) in RPBE. So rev-vdW-DF2 met our pass mark (20% in the layers, and 0.2 eV and 50% in the falls). No measured case was of a large ligand, or on Mo or a compound.", "For 42 random fragments and faces, a search twice as long from another seed differed by 0.010 eV a copy on average over 216 counts (4% of their mean change with coverage), and 0.24 at worst, where no atom of the slab had moved by over 0.8 Å. Where one had, it was 0.037 eV a copy on average over 69 counts (11% of their mean change with coverage), and 0.23 at worst.", "In 54 random cases with no spin in the narrower cells, VASP's r²SCAN+rVV10 gave the changes in a copy's mean energy with coverage within 0.011 eV of this program's on average (2.4% of their mean size), and 0.05 eV at worst."], "search": "At each count the learned potential PET-MAD began 80 to 96 relaxations, of ordered and random arrangements and of changes to the lowest. Another learned potential also ranked the lowest, with short anneals. DFT relaxed up to 4 of each count, and a lower one may exist.", "reaction": "Al(solid) + CH4(g) → Al(CH3)* + 0.5 H2(g)", "how_to_read": "A further copy's energy is the mean for those added since the row before. Structures have z from the clean slab's highest atom, and leave out H. Distances between copies leave out H. Only the last listed copy vibrates, with everything else still, and it needn't be a typical one.", "clean_face_in_rev-vdW-DF2": {"sides_Å": [[11.78, 0.0], [-5.89, 10.2]], "repeats_of_its_smallest_cell": 7, "work_function_eV": 4.27, "highest_atoms_Å": "Mo 2.52 6.31 -1.44; Mo 5.88 3.40 -1.44; Mo 9.25 0.48 -1.44; Mo -1.69 4.86 -1.44; Mo 1.68 1.94 -1.44; Mo -0.85 9.23 -1.44; Mo 6.72 7.77 -1.44; Mo -0.01 6.80 -0.72; Mo 3.36 3.88 -0.72; Mo 6.73 0.97 -0.72; Mo 7.57 5.34 -0.72; Mo -0.85 2.43 -0.72; Mo -3.37 9.71 -0.72; Mo 4.20 8.26 -0.72; Mo 1.67 8.74 0.00; Mo 5.04 5.83 0.00; Mo 8.41 2.91 0.00; Mo -2.53 7.28 0.00; Mo 0.83 4.37 0.00; Mo 4.20 1.45 0.00; Mo -0.01 0.00 0.00"}, "layers": [{"copies": 1, "per_nm²": 0.8, "each_further_copy_eV": {"rev-vdW-DF2": -1.15, "r²SCAN+rVV10": -1.33, "optB88-vdW": -1.15, "RPBE": -0.68, "range": "0.65 eV, 60% of their mean size (0.18 eV without RPBE)", "signs": "agree"}, "in_rev-vdW-DF2": {"copies_by_their_bonds": {"Al to 7 Mo; C to 1 Mo": 1}, "bonds_to_the_slab_Å": {"Al–Mo": "2.62 to 3.09", "C–Mo": "2.29"}, "mean_bader_charge_e": 0.19, "work_function_eV": 4.08, "largest_move_of_a_slab_atom_Å": 0.19, "the_last_copy's_wavenumbers_cm-1": "92 167 169 207 242 266 389 478 574 1152 1356 1364 2848 2913 2937", "structure_Å": "Al 6.79 7.76 1.00; C 8.53 7.41 2.30"}}, {"copies": 3, "per_nm²": 2.5, "each_further_copy_eV": {"rev-vdW-DF2": -1.28, "r²SCAN+rVV10": -1.45, "optB88-vdW": -1.28, "RPBE": -0.76, "range": "0.69 eV, 58% of their mean size (0.17 eV without RPBE)", "signs": "agree"}, "mean_of_all_copies_eV": {"rev-vdW-DF2": -1.24, "r²SCAN+rVV10": -1.41, "optB88-vdW": -1.24, "RPBE": -0.74}, "in_rev-vdW-DF2": {"copies_by_their_bonds": {"Al to 7 Mo; C to 1 Mo": 3}, "bonds_to_the_slab_Å": {"Al–Mo": "2.63 to 3.11", "C–Mo": "2.27 to 2.28"}, "to_the_nearest_other_copy_Å": "4.36 to 4.48", "mean_bader_charge_e": 0.2, "work_function_eV": 3.85, "largest_move_of_a_slab_atom_Å": 0.2, "the_last_copy's_wavenumbers_cm-1": "90 165 175 212 240 265 380 487 571 1148 1354 1362 2843 2912 2927", "structure_Å": "Al -0.91 9.18 1.00; C -2.13 7.84 2.30; Al 5.82 3.46 1.00; C 5.25 5.18 2.30; Al 1.70 2.02 1.00; C 1.06 3.71 2.30"}}, {"copies": 5, "per_nm²": 4.2, "each_further_copy_eV": {"rev-vdW-DF2": -1.21, "r²SCAN+rVV10": -1.28, "optB88-vdW": -1.22, "RPBE": -0.58, "range": "0.70 eV, 65% of their mean size (0.07 eV without RPBE)", "signs": "agree"}, "mean_of_all_copies_eV": {"rev-vdW-DF2": -1.23, "r²SCAN+rVV10": -1.36, "optB88-vdW": -1.23, "RPBE": -0.67}, "in_rev-vdW-DF2": {"copies_by_their_bonds": {"Al to 7 Mo; C to 1 Mo": 5}, "bonds_to_the_slab_Å": {"Al–Mo": "2.63 to 3.10", "C–Mo": "2.27 to 2.47"}, "to_the_nearest_other_copy_Å": "3.67 to 4.11", "mean_bader_charge_e": 0.26, "work_function_eV": 3.77, "largest_move_of_a_slab_atom_Å": 0.21, "the_last_copy's_wavenumbers_cm-1": "136 163 180 209 261 264 408 508 614 1174 1328 1384 2789 2893 2986", "structure_Å": "Al 9.17 0.54 1.01; C 8.87 2.15 2.41; Al 5.73 3.41 1.01; C 4.58 2.33 2.42; Al 2.46 6.28 1.01; C 1.29 4.87 2.30; Al 6.63 7.82 1.02; C 6.50 9.45 2.40; Al -0.84 9.11 1.01; C -1.73 7.65 2.36"}}, {"copies": 7, "per_nm²": 5.8, "each_further_copy_eV": {"rev-vdW-DF2": -0.85, "r²SCAN+rVV10": -0.89, "optB88-vdW": -0.93, "RPBE": -0.18, "range": "0.75 eV, 105% of their mean size (0.08 eV without RPBE)", "signs": "agree"}, "mean_of_all_copies_eV": {"rev-vdW-DF2": -1.12, "r²SCAN+rVV10": -1.22, "optB88-vdW": -1.14, "RPBE": -0.53}, "in_rev-vdW-DF2": {"copies_by_their_bonds": {"Al to 7 Mo; C to 1 Mo": 6, "Al to 7 Mo": 1}, "bonds_to_the_slab_Å": {"Al–Mo": "2.62 to 3.16", "C–Mo": "2.59 to 2.65"}, "to_the_nearest_other_copy_Å": "3.41 to 3.66", "mean_bader_charge_e": 0.39, "work_function_eV": 3.98, "largest_move_of_a_slab_atom_Å": 0.33, "the_last_copy_is_bonded": "Al to 7 Mo; C to 1 Mo", "the_last_copy's_wavenumbers_cm-1": "150 155 193 227 242 262 478 543 629 1178 1317 1390 2705 2942 3002", "structure_Å": "Al 1.68 2.05 1.04; C 3.02 1.73 2.54; Al 9.23 0.49 1.02; C 8.40 -0.61 2.53; Al 2.52 6.19 1.05; C 3.94 6.04 2.53; Al -1.61 4.88 1.03; C -2.16 6.13 2.55; Al -0.84 9.25 1.13; C -0.83 9.23 3.14; Al 5.94 3.38 1.01; C 7.27 3.17 2.55; Al 6.72 7.83 1.01; C 6.26 9.12 2.54"}}, {"copies": 8, "per_nm²": 6.7, "each_further_copy_eV": {"rev-vdW-DF2": -0.91, "r²SCAN+rVV10": -1.01, "optB88-vdW": -0.98, "RPBE": -0.59, "range": "0.42 eV, 48% of their mean size (0.10 eV without RPBE)", "signs": "agree"}, "mean_of_all_copies_eV": {"rev-vdW-DF2": -1.09, "r²SCAN+rVV10": -1.2, "optB88-vdW": -1.12, "RPBE": -0.54}, "in_rev-vdW-DF2": {"copies_by_their_bonds": {"Al to 7 Mo; C to 1 Mo": 4, "Al to 7 Mo": 3, "Al to 4 Mo": 1}, "bonds_to_the_slab_Å": {"Al–Mo": "2.61 to 3.27", "C–Mo": "2.50 to 2.57"}, "to_the_nearest_other_copy_Å": "2.72 to 3.51", "contacts_of_bonding_length_between_copies": {"Al–Al": 3}, "mean_bader_charge_e": 0.35, "work_function_eV": 4.23, "largest_move_of_a_slab_atom_Å": 0.21, "the_last_copy_is_bonded": "Al to 7 Mo; C to 1 Mo", "the_last_copy's_wavenumbers_cm-1": "166 180 189 230 244 279 474 531 635 1175 1322 1391 2763 2953 3016", "structure_Å": "Al 2.47 6.14 1.04; C 3.90 6.02 2.51; Al 6.67 7.83 1.01; C 6.33 8.99 2.62; Al 6.06 3.39 1.16; C 6.17 3.42 3.16; Al -0.90 2.55 1.98; C -0.87 2.38 3.96; Al -1.74 4.97 1.06; C -2.32 6.36 2.51; Al 1.73 2.03 1.04; C 3.14 1.72 2.51; Al -0.81 9.25 1.14; C -0.78 9.26 3.16; Al 3.26 10.71 1.04; C 2.50 9.48 2.51"}}, {"copies": 10, "per_nm²": 8.3, "each_further_copy_eV": {"rev-vdW-DF2": -0.11, "r²SCAN+rVV10": -0.23, "optB88-vdW": -0.15, "RPBE": 0.52, "range": "0.75 eV, 297% of their mean size (0.12 eV without RPBE)", "signs": "differ, but only by RPBE's"}, "mean_of_all_copies_eV": {"rev-vdW-DF2": -0.9, "r²SCAN+rVV10": -1.0, "optB88-vdW": -0.93, "RPBE": -0.33}, "in_rev-vdW-DF2": {"copies_by_their_bonds": {"Al to 7 Mo": 4, "Al to 7 Mo; C to 1 Mo": 3, "Al to 3 Mo": 1, "Al to 2 Mo": 1, "Al to 4 Mo": 1}, "bonds_to_the_slab_Å": {"Al–Mo": "2.61 to 3.28", "C–Mo": "2.53 to 2.61"}, "to_the_nearest_other_copy_Å": "2.22 to 3.21", "contacts_of_bonding_length_between_copies": {"Al–Al": 8, "Al–C": 1}, "work_function_eV": 4.2, "largest_move_of_a_slab_atom_Å": 0.28, "the_last_copy_is_bonded": "Al to 4 Mo", "the_last_copy's_wavenumbers_cm-1": "116 134 166 196 219 233 601 642 660 1168 1402 1407 2928 2999 3010", "structure_Å": "Al 6.00 3.31 1.14; C 6.10 3.19 3.15; Al -3.62 9.53 2.01; C -3.35 9.41 3.98; Al -1.78 4.85 1.04; C -2.06 6.04 2.63; Al 2.49 6.26 1.04; C 1.48 5.33 2.55; Al 1.66 1.90 1.02; C 3.11 2.15 2.45; Al 9.09 0.56 1.06; C 8.98 1.26 3.14; Al -0.81 9.24 1.05; C 0.35 8.91 2.66; Al -0.92 1.99 2.22; C -0.20 2.55 3.98; Al 6.65 7.67 1.00; C 6.08 6.27 2.43; Al 4.09 8.42 1.99; C 3.91 8.20 3.96"}}, {"copies": 12, "per_nm²": 10.0, "each_further_copy_eV": {"rev-vdW-DF2": 0.18, "r²SCAN+rVV10": 0.13, "optB88-vdW": 0.12, "RPBE": 0.9, "range": "0.78 eV, 235% of their mean size (0.06 eV without RPBE)", "signs": "agree"}, "mean_of_all_copies_eV": {"rev-vdW-DF2": -0.72, "r²SCAN+rVV10": -0.82, "optB88-vdW": -0.75, "RPBE": -0.12}, "in_rev-vdW-DF2": {"copies_by_their_bonds": {"Al to 7 Mo": 3, "Al to 4 Mo": 3, "Al to 7 Mo; C to 1 Mo": 3, "Al to 1 Mo": 2, "Al to 7 Mo; C to 1 Mo; H to 1 Mo": 1}, "bonds_to_the_slab_Å": {"Al–Mo": "2.49 to 3.31", "C–Mo": "2.52 to 2.62", "H–Mo": "2.14"}, "to_the_nearest_other_copy_Å": "2.29 to 2.85", "contacts_of_bonding_length_between_copies": {"Al–Al": 16, "Al–C": 1}, "mean_bader_charge_e": 0.39, "work_function_eV": 4.14, "largest_move_of_a_slab_atom_Å": 0.31, "the_last_copy_is_bonded": "Al to 7 Mo; C to 1 Mo", "the_last_copy's_wavenumbers_cm-1": "217 226 241 249 294 305 473 534 615 1190 1316 1374 2677 2953 3023", "structure_Å": "Al 11.84 0.63 2.67; C 11.22 0.72 4.55; Al 5.69 3.49 1.18; C 5.49 3.51 3.21; Al 7.54 5.41 2.01; C 7.90 5.32 3.96; Al 5.13 -0.83 1.00; C 4.68 0.54 2.44; Al 4.34 8.36 1.96; C 4.73 7.85 3.87; Al 1.69 1.86 1.07; C 1.82 1.98 3.25; Al -0.03 7.03 1.99; C -0.35 7.05 3.97; Al 2.59 6.20 1.24; C 2.56 5.61 3.19; Al -4.91 7.95 1.00; C -3.49 8.13 2.55; Al -1.70 4.91 1.00; C -0.49 4.04 2.40; Al 1.64 9.24 2.73; C 1.54 9.67 4.66; Al 9.21 0.59 1.07; C 8.57 1.94 2.49"}}, {"copies": 13, "per_nm²": 10.8, "each_further_copy_eV": {"rev-vdW-DF2": 0.94, "r²SCAN+rVV10": 0.75, "optB88-vdW": 1.05, "RPBE": 1.87, "range": "1.12 eV, 97% of their mean size (0.30 eV without RPBE)", "signs": "agree"}, "mean_of_all_copies_eV": {"rev-vdW-DF2": -0.59, "r²SCAN+rVV10": -0.69, "optB88-vdW": -0.62, "RPBE": 0.03}, "in_rev-vdW-DF2": {"copies_by_their_bonds": {"Al to 3 Mo": 3, "Al to 7 Mo; C to 1 Mo": 3, "Al to 7 Mo; C to 1 Mo; H to 1 Mo": 2, "Al to 1 Mo": 2, "Al to 7 Mo": 2, "Al to 4 Mo": 1}, "bonds_to_the_slab_Å": {"Al–Mo": "2.52 to 3.29", "C–Mo": "2.38 to 2.68", "H–Mo": "2.04 to 2.12"}, "to_the_nearest_other_copy_Å": "2.43 to 2.76", "contacts_of_bonding_length_between_copies": {"Al–Al": 20, "Al–C": 2}, "mean_bader_charge_e": 0.42, "work_function_eV": 3.96, "largest_move_of_a_slab_atom_Å": 0.37, "the_last_copy_is_bonded": "Al to 7 Mo", "the_last_copy's_wavenumbers_cm-1": "186 208 234 250 279 315 462 561 615 1178 1402 1410 2965 3021 3037", "structure_Å": "Al 0.26 6.61 1.97; C -0.21 6.28 3.90; Al 3.37 3.70 2.02; C 3.16 4.13 3.96; Al 6.72 7.87 0.94; C 6.32 9.21 2.45; Al -0.94 9.17 0.98; C -2.07 8.42 2.50; Al 1.69 1.87 0.95; C 0.77 2.89 2.44; Al 3.64 0.68 2.62; C 3.04 0.61 4.51; Al 10.14 4.83 0.97; C 9.34 3.79 2.58; Al 7.80 5.58 2.05; C 7.56 6.24 3.94; Al 5.98 3.41 1.24; C 6.13 3.42 3.32; Al 2.21 8.62 2.80; C 2.60 8.07 4.67; Al 2.66 6.32 0.99; C 4.32 6.50 2.36; Al 6.54 0.76 2.05; C 6.38 0.40 4.06; Al 9.28 0.37 1.23; C 9.64 0.64 3.28"}}, {"copies": 14, "per_nm²": 11.6, "each_further_copy_eV": {"rev-vdW-DF2": 1.55, "r²SCAN+rVV10": 1.76, "optB88-vdW": 1.34, "RPBE": 2.32, "range": "0.98 eV, 56% of their mean size (0.42 eV without RPBE)", "signs": "agree"}, "mean_of_all_copies_eV": {"rev-vdW-DF2": -0.44, "r²SCAN+rVV10": -0.52, "optB88-vdW": -0.48, "RPBE": 0.19}, "in_rev-vdW-DF2": {"copies_by_their_bonds": {"Al to 3 Mo": 4, "Al to 7 Mo": 3, "Al to 1 Mo": 3, "Al to 7 Mo; C to 1 Mo; H to 1 Mo": 2, "Al to 7 Mo; C to 1 Mo": 1, "Al to 4 Mo": 1}, "bonds_to_the_slab_Å": {"Al–Mo": "2.55 to 3.28", "C–Mo": "2.34 to 2.65", "H–Mo": "2.07 to 2.12"}, "to_the_nearest_other_copy_Å": "2.09 to 2.83", "contacts_of_bonding_length_between_copies": {"Al–Al": 21, "Al–C": 4}, "mean_bader_charge_e": 0.4, "work_function_eV": 4.16, "largest_move_of_a_slab_atom_Å": 0.38, "the_last_copy_is_bonded": "Al to 1 Mo", "the_last_copy's_wavenumbers_cm-1": "134 194 211 234 274 279 581 661 691 1203 1407 1411 2937 3000 3023", "structure_Å": "Al 4.40 7.88 2.18; C 3.39 7.72 3.94; Al 1.66 2.00 1.07; C 1.84 2.24 3.29; Al 9.36 0.59 1.20; C 8.92 0.53 3.45; Al 6.73 7.63 1.08; C 6.16 7.66 3.28; Al -1.28 3.42 1.88; C -1.08 3.18 3.89; Al 5.88 3.35 0.99; C 5.04 1.84 2.30; Al 8.01 2.28 2.77; C 7.18 2.46 4.59; Al -0.98 6.23 1.92; C -0.81 6.49 3.93; Al 2.49 6.30 0.92; C 1.82 5.26 2.52; Al 8.21 5.18 1.91; C 7.97 5.38 3.90; Al -0.80 9.07 0.93; C 0.60 8.95 2.40; Al -3.27 9.51 1.93; C -2.68 9.45 3.86; Al 0.35 0.73 2.95; C 0.20 0.30 4.93; Al 4.25 5.02 2.53; C 4.27 4.48 4.47"}}, {"copies": 15, "per_nm²": 12.5, "each_further_copy_eV": {"rev-vdW-DF2": 1.42, "r²SCAN+rVV10": 1.19, "optB88-vdW": 1.49, "RPBE": 2.15, "range": "0.96 eV, 61% of their mean size (0.30 eV without RPBE)", "signs": "agree"}, "mean_of_all_copies_eV": {"rev-vdW-DF2": -0.31, "r²SCAN+rVV10": -0.41, "optB88-vdW": -0.34, "RPBE": 0.32}, "in_rev-vdW-DF2": {"copies_by_their_bonds": {"Al to 1 Mo": 4, "Al to 7 Mo": 4, "Al to 7 Mo; C to 1 Mo; H to 1 Mo": 3, "Al to 4 Mo": 3, "Al to 3 Mo": 1}, "bonds_to_the_slab_Å": {"Al–Mo": "2.54 to 3.30", "C–Mo": "2.42 to 2.56", "H–Mo": "2.00 to 2.15"}, "to_the_nearest_other_copy_Å": "2.01 to 2.72", "contacts_of_bonding_length_between_copies": {"Al–Al": 26, "Al–C": 4}, "mean_bader_charge_e": 0.39, "work_function_eV": 4.07, "largest_move_of_a_slab_atom_Å": 0.55, "the_last_copy_is_bonded": "Al to 4 Mo", "the_last_copy's_wavenumbers_cm-1": "186 206 210 264 280 305 538 624 662 1183 1402 1408 2965 3035 3066", "structure_Å": "Al -1.99 7.04 2.68; C -1.30 6.88 4.56; Al 0.62 0.87 3.18; C 0.52 0.55 5.16; Al 6.76 7.76 1.13; C 6.38 7.87 3.41; Al -0.77 9.08 0.91; C 0.58 8.75 2.37; Al 5.83 3.26 1.06; C 5.16 1.93 2.47; Al 1.76 2.05 1.11; C 2.02 2.50 3.33; Al 7.57 5.16 1.95; C 7.88 5.40 3.93; Al 7.72 2.28 2.86; C 7.32 2.54 4.84; Al 9.07 0.48 1.09; C 8.45 0.49 3.43; Al -1.71 4.94 0.91; C -0.14 5.11 2.20; Al 4.59 8.23 2.36; C 3.81 8.27 4.24; Al 4.36 5.17 2.74; C 4.56 4.56 4.62; Al 2.63 6.24 1.11; C 2.38 5.93 3.27; Al -1.18 2.43 1.95; C -1.13 2.82 3.98; Al -3.20 9.66 1.92; C -2.55 9.71 3.86"}}], "denser_layers": "With 16 copies PET-MAD's relaxations left no such layer: a copy broke up (58 starts); two copies came within bonding distance (6 starts). DFT didn't try that count. So the last row is where the search ended, and a real layer may saturate before or after it.", "lower_structures": ["In rev-vdW-DF2, with 14 in the cell, a start in which a copy broke up ended 0.65 eV a cell lower, so that layer is at best metastable.", "In rev-vdW-DF2, with 15 in the cell, a start in which a copy broke up ended 0.62 eV a cell lower, so that layer is at best metastable."], "whether_the_methods_agree_on_further_copies": {"margin_eV": 0.05, "on_each_member's_sign": {"agree": 9, "disagree": 1}, "on_each_pair's_order": {"agree": 42, "disagree": 2, "too_close_to_tell": 1}}, "run_times": ["a search for a fragment's layers with the learned potential PET-MAD (189 atoms): 7,681 s on 16 vCPUs (Intel Xeon).", "anneals by molecular dynamics, and relaxations with a learned potential, and not DFT, 10 runs (89 to 159 atoms): 35 to 177 s each on one shared H100.", "relaxations with a learned potential, and not DFT, 10 runs (89 to 159 atoms): 1 to 3 s each on one shared H100.", "rev-vdW-DF2 relaxation of a slab in our DFT code, 41 runs (84 to 159 atoms): 69 to 1,371 s each on 16 vCPUs (AMD EPYC, Intel Xeon).", "rev-vdW-DF2 single point on a slab in our DFT code, with a search for lower electronic states, 12 runs (84 to 159 atoms): 34 to 3,038 s each on 16 vCPUs (AMD EPYC, Intel Xeon).", "r²SCAN+rVV10 single point on a slab in our DFT code, with a search for lower electronic states, 11 runs (84 to 159 atoms): 294 to 1,022 s each on 16 vCPUs (AMD EPYC, Intel Xeon).", "optB88-vdW single point on a slab in our DFT code, with a search for lower electronic states, 11 runs (84 to 159 atoms): 88 to 415 s each on 16 vCPUs (AMD EPYC, Intel Xeon).", "RPBE single point on a slab in our DFT code, with a search for lower electronic states, 11 runs (84 to 159 atoms): 67 to 257 s each on 16 vCPUs (AMD EPYC, Intel Xeon).", "rev-vdW-DF2 force constants of an adsorbate by finite differences in our DFT code, 10 runs (89 to 159 atoms): 721 to 2,934 s each on 16 vCPUs (AMD EPYC, Intel Xeon)."]}